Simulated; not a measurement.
{"formula": "HfTiO4", "space_group": "Cmmm", "property": "dielectric response", "method": {"name": "r²SCAN perturbation theory, at 0 K", "program": "dft", "known_error": "In our tests against measurements, in r²SCAN, electronic permittivities over 5, in transition metals' compounds, were typically 16% too high (12 crystals)."}, "notes": ["The indices and the reflectance, at normal incidence, hold well below the gap and above the vibrations, and the polarisability is by Clausius and Mossotti's relation. A single permittivity is a mean over directions, and the single index and the reflectance follow from the mean electronic permittivity. The principal indices are listed lowest first, and the birefringence is their spread.", "Tensors have x along a and y in the plane of a and b, and a Born tensor is that of the atom at its site's listed position, with a row for each direction of the field. An element's sites are numbered in the structure's order.", "The listed frequencies are harmonic, at Γ and transverse, with each degenerate set given once, and a negative one is imaginary. Stability away from Γ wasn't calculated.", "The values leave out spin–orbit coupling.", "The remaining notes are on the crystal's structure and ground state.", "The gap in r²SCAN is typically 20 to 30% too narrow, by our tests."], "structure": {"cell": {"a": 6.633, "b": 6.692, "c": 3.101}, "sites": [["Hf", "2a", 0, 0, 0], ["Ti", "2c", 0.5, 0, 0.5], ["O", "4h", 0.205, 0, 0.5], ["O", "4i", 0, 0.3129, 0]], "relaxed_in": "r²SCAN", "starting_structure": "a calculated one from the Alexandria database"}, "values": {"static_permittivity": null, "electronic_permittivity": 5.6, "ionic_permittivity": null, "refractive_index": 2.37, "principal_refractive_indices": [2.245, 2.364, 2.485], "birefringence": 0.239, "reflectance_below_the_gap": 0.165, "electronic_polarisability_Å3_per_formula_unit": 9.94, "static_permittivity_tensor": null, "electronic_permittivity_tensor": [[5.59, 0, 0], [0, 5.04, 0], [0, 0, 6.17]], "born_charges_e": [{"site": "Hf", "mean": 6.0, "tensor": [[5.63, 0, 0], [0, 6.38, 0], [0, 0, 5.99]]}, {"site": "Ti", "mean": 6.21, "tensor": [[6.69, 0, 0], [0, 4.37, 0], [0, 0, 7.56]]}, {"site": "O1", "mean": -3.06, "tensor": [[-4.82, 0, 0], [0, -1.31, 0], [0, 0, -3.06]]}, {"site": "O2", "mean": -3.04, "tensor": [[-1.34, 0, 0], [0, -4.07, 0], [0, 0, -3.71]]}], "infrared_active_frequencies_cm-1": [-173, 170, 181, 194, 323, 333, 433, 437, 470], "permittivity_that_each_adds": null, "other_optical_frequencies_cm-1": [133, 387, 417, 524, 614, 809], "highest_polar_longitudinal_frequency_cm-1": 799}, "measured": ["Measured on HfTiO4 (orthorhombic, Pbcn): refractive index 2.08 (film, at 550 nm, as deposited, XPS Hf:Ti 0.48:0.52).", "Measured on HfTiO4 (orthorhombic, Pbcn): refractive index 2.2 (film, at 550 nm, annealed, XPS Hf:Ti 0.38:0.62)."], "ground_state": {"method": "r²SCAN", "program": "dft", "energy_above_hull_meV_per_atom": 61, "magnetic_order": "none"}, "notes_on_the_results": {"notes": ["The static permittivity is too unsure to count as a result. A vibration at Γ is imaginary, at 173i cm⁻¹, so in r²SCAN the crystal would distort, unless zero-point motion or heat holds it. The ions' response holds only at a minimum. Moving the atoms along the vibration at 173i cm⁻¹ would lower the space group to Cmm2. From the electrons and the real vibrations alone, the static permittivity would be 61.0 along a, 47.5 along b and 32.8 along c, with a mean of 47.1.", "The lowest optical vibration's kinetic energy is 72% Ti and 25% O, and the highest one's 100% O.", "By site, the lowest vibration's kinetic energy is 72% Ti and 20% O2.", "The structure's symmetry forbids piezoelectricity.", "The remaining notes are on the crystal's structure and ground state.", "Another structure of this formula, one from the Materials Project in space group P1, lies 32 meV per atom below the crystal."]}, "run_times": {"this_property": ["r²SCAN DFPT Γ-point phonons, permittivity and Born charges with their ground state (6 atoms, 192 k-points, further k-points of its own for the field's response): 16 s on 16 vCPUs (AMD EPYC)."]}}